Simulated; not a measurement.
{"formula": "V15Mn", "space_group": "Cmmm", "property": "magnetic moments under pressure", "method": {"name": "r²SCAN, from cells of slightly less and more volume with the shape and atoms relaxed, at 0 K", "program": "dft", "known_error": "In our tests of r²SCAN on three strongly magnetic metals, the net moment's fall with pressure was within 12% of the measured one in two of them, but three times too small in YFe₂, and in 29 crystals whose d ln m/d ln V was 1 or more, another meta-GGA found no magnetic order in half, and typically differed by a factor of two in the rest."}, "notes": ["The remaining notes are on the crystal's structure and ground state.", "r²SCAN can give a metal moments that are too large, or that the real one lacks, and can choose the wrong order."], "caution": "The crystal's structure or ground state is in some doubt; see the notes after the results.", "structure": {"cell": {"a": 5.958, "b": 8.426, "c": 8.391}, "sites": [["V", "2a", 0, 0, 0], ["V", "2b", 0.5, 0, 0], ["V", "2c", 0.5, 0, 0.5], ["V", "4e", 0.25, 0.25, 0], ["V", "4f", 0.25, 0.25, 0.5], ["V", "8n", 0, 0.2516, 0.249], ["V", "8o", 0.2478, 0, 0.2531], ["Mn", "2d", 0, 0, 0.5]], "relaxed_in": "r²SCAN", "starting_structure": "a guess, made by putting other elements into another crystal's structure, and relaxing or resizing it with learned potentials"}, "values": {"log_moment_slope_with_log_volume": 11.1, "hydrostatic_bulk_modulus_GPa": 150}, "ground_state": {"method": "r²SCAN", "program": "dft", "energy_above_hull_meV_per_atom": 9, "magnetic_order": "ferrimagnetic", "kind_of_order_is_decided_in_this_method": false}, "notes_on_the_results": {"notes": ["With 2% less and more volume (steps of 0.02 in ln V), and the shape and atoms relaxed, in the same magnetic order, the pressure changes by +3.10 and −2.89 GPa, which is a bulk modulus of 150 GPa. Each 1% of volume changes a by 0.35%, b by 0.33% and c by 0.33%.", "The integral of the spin density's size, which is 0.54 μB per atom, changes by −25.38% when squeezed and by +18.87% when stretched, so d ln m/d ln V is 11.06. The net moment changes by −0.335 and +0.211 μB per formula unit.", "The remaining notes are on the crystal's structure and ground state.", "The magnetic order is undecided, since the lowest states are too close to rank with confidence."]}, "run_times": {"this_property": ["r²SCAN relaxation in a fixed cell, 8 runs (16 atoms, 420 k-points, spin-polarised): from 59 s (3 steps) to 2.2 min (4 steps) on 16 vCPUs (Intel Xeon), summing to 13 min."]}}